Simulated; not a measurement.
{"film": "amorphous Ga–Zn oxide (Ga:Zn = 2:1)", "defect": "an oxygen vacancy", "method": "Plane-wave PAW DFT in VASP 6.6.1, with the potentials In_d, Ga_d_GW, Zn, O and H, at 450 eV, in a periodic amorphous cell of about 72 metal atoms, made self-consistent at the one k-point (¼, ¼, ¼). Each run begins with a rough one in PBEsol, which in a charged cell gives a BRMIX warning, as it starts from neutral atoms. Every run is a single point at a structure that r²SCAN relaxed in our DFT code, in a cell that a learned potential had quenched. A defect's structure is a minimum from a search about one site. It needn't be the lowest there, nor its charge the stable one. The cell has one defect for about 100 O, and a uniform background cancels any charge. Its O are matched to the perfect film's by the least movement, which also names any vacant site, and a distance from the defect is from the nearest of that site and its H. The O K edge is the absorption of X-rays by one O's 1s electron, in the dipole approximation, as the mean of three polarisations. The cell is made self-consistent, without spin, with a whole 1s electron or half of one taken from that O and from the cell, in the meta-GGA r²SCAN or LAK. With that density held, the empty levels are found at four special k-points. A line's energy is its level, plus the cost in total energy of the whole hole in the same functional, plus one constant for each method, which puts crystalline ZnO's highest peak at 537.6 eV, the median of seven published spectra, which span 1.1 eV. Lines are Gaussians, 1 eV wide at half height, and there are no vibrations or excitations of a second electron. Everything is for 528 to 548 eV. The edge is where the cross-section first reaches 0.25 Mb, the mean energy is weighted by it, and a peak is a maximum that stands out by 3% of the highest. An initial-state shift is the depth of r²SCAN's 1s level with no hole, less the mean in the perfect cell. For that, the levels of the half of the atoms that lie furthest from the defect are aligned with the perfect cell's. The O is the hydroxyl's, or at a vacancy the one within 4 Å whose level the vacancy changes most, up or down. It's compared with the O at the same site of the perfect film. A film's spectrum would be the mean over all its O. In, Ga and Zn count as bonded to O within 2.65, 2.35 and 2.5 Å, and to H within 2.45, 2.2 and 2.25, and H to O within 1.3.", "film's_making": "The film is modelled by 8 cubic, periodic and stoichiometric cells of 168 atoms, with no surface and no hydrogen of their own. A learned potential cooled each from a melt, at 10 K/ps from 1,900 to 700 K, at no pressure. r²SCAN relaxed the cells to zero pressure, though a cube keeps a shear stress of about 1 GPa, and aged them: it put a vacancy (neutral, and +2) or a proton at each O, or a hydride beside each metal atom, relaxed, undid that and relaxed again, and kept any form that was over 0.04 eV lower with no O–O or metal–metal bond. A wider search can still find lower ones. A sputtered or ALD film isn't made so, and its structure may differ.", "known_errors": "At three sites in r²SCAN with a whole hole, a 3×3×3 mesh in place of the four k-points changed the cross-section by 1% on average, and moved the edge and peaks by at most 0.1 eV, though a faint peak can come or go. No larger cell was tried, and no second code has repeated a spectrum.", "lab_check": "Six measured peaks of crystalline β-Ga₂O₃, In₂O₃ and Mg(OH)₂ were compared with our nearest ones. On the scale that we had fixed beforehand, from the highest peaks of ZnO and MgO, r²SCAN's with a whole hole were 1.0 eV off on average, or 30% of the peaks' spacing, which misses our bar of 15%. That matched different peaks of MgO, so after seeing the spectra we set the scale here on ZnO alone. On it the miss is 0.5 eV (15%) with a whole hole in either functional, which is no fresh test. Half a hole does as well on the oxides, but gives no separate first peak in the hydroxide. The heights weren't checked, and we found no measured spectrum of a film like these or of a defect.", "series": "O K edges: oxygen vacancies in amorphous Ga–Zn oxide (Ga:Zn = 2:1)", "cell": {"name": "cell 4, site 103", "atoms_with_no_defect": "Ga48 Zn24 O96", "side_Å": 12.8, "film's_density_g/cm³": 5.08}, "charge": "0", "metals_about_the_vacant_site_in_the_perfect_film": "Ga3", "atoms_within_4_Å_of_the_defect_or_described_below,_by_their_numbers_in_this_cell,_xyz_in_Å": "the vacant site: 0.00 0.00 0.00; Ga 31: 1.43 -0.07 0.20; O 93: 0.22 0.12 1.58; O 120: 0.86 -0.36 -1.53; Ga 30: -0.95 -0.57 -1.85; O 86: -1.71 -1.70 -0.59; O 78: -1.78 1.06 -1.83; Ga 40: -1.19 1.17 2.21; O 118: 2.60 1.35 0.35; O 115: 2.43 -1.22 1.26; O 162: 0.76 2.58 -1.55; O 155: -2.56 -0.05 1.92; Zn 55: 1.60 1.16 -2.61; Ga 23: -0.75 -3.23 -0.04; Ga 24: -3.16 -0.98 0.46; Zn 49: 1.45 -0.63 2.96; O 92: -1.68 2.70 1.17; O 141: 1.12 -3.32 -0.29; Ga 28: 2.11 2.97 -0.37; O 112: -1.13 -3.06 1.74; Zn 67: -2.30 2.81 -0.73; O 160: -0.95 -1.52 -3.47", "O": "atom 160", "is": "the most changed O within 4 Å", "neighbours_(and_how_many_O_each_metal_has)": "Ga at 1.87 Å (4 O), Ga at 1.87 Å (4 O), Zn at 1.92 Å (4 O)", "from_the_defect_Å": 3.9, "in_the_perfect_film": "Ga at 1.82 Å (4 O), Ga at 1.95 Å (5 O), Zn at 1.98 Å (4 O)", "moved_from_there_Å": 0.18, "initial-state_shift_in_r²SCAN_eV": 0.63, "of_which_the_change_from_the_perfect_film_eV": 0.86, "absorption_in_the_perfect_film": {"cross-section_in_Mb_at_every_0.5_eV_from_528_eV": {"r²SCAN, whole hole": "0.00 0.00 0.00 0.00 0.00 0.00 0.01 0.05 0.18 0.46 0.76 0.94 1.04 0.99 0.93 0.85 0.73 0.64 0.57 0.48 0.46 0.51 0.58 0.63 0.69 0.73 0.77 0.80 0.71 0.58 0.47 0.41 0.42 0.44 0.43 0.39 0.35 0.33 0.29 0.26 0.26", "r²SCAN, half a hole": "0.00 0.00 0.00 0.00 0.00 0.01 0.03 0.08 0.19 0.37 0.57 0.78 0.90 0.95 1.07 1.03 0.92 0.86 0.73 0.61 0.57 0.58 0.60 0.66 0.73 0.81 0.95 1.04 0.96 0.76 0.60 0.53 0.56 0.57 0.53 0.48 0.44 0.39 0.33 0.31 0.33", "LAK, whole hole": "0.00 0.00 0.00 0.00 0.00 0.00 0.02 0.07 0.22 0.52 0.79 0.94 1.00 0.95 0.90 0.83 0.70 0.62 0.53 0.46 0.46 0.51 0.56 0.60 0.65 0.70 0.76 0.77 0.66 0.56 0.46 0.41 0.41 0.43 0.42 0.38 0.34 0.31 0.28 0.25 0.26"}, "peaks_in_eV_(and_Mb)": {"r²SCAN, whole hole": "534.0 (1.04), 541.4 (0.80)", "r²SCAN, half a hole": "535.1 (1.08), 541.5 (1.04), 544.3 (0.57)", "LAK, whole hole": "533.9 (1.00), 541.3 (0.78)"}, "edge_eV": {"r²SCAN, whole hole": 532.15, "r²SCAN, half a hole": 532.18, "LAK, whole hole": 532.06}, "mean_energy_eV": {"r²SCAN, whole hole": 538.82, "r²SCAN, half a hole": 539.23, "LAK, whole hole": 538.75}}, "absorption_with_the_defect": {"cross-section_in_Mb_at_every_0.5_eV_from_528_eV": {"r²SCAN, whole hole": "0.00 0.00 0.00 0.00 0.00 0.00 0.00 0.00 0.03 0.16 0.63 1.20 1.16 0.98 0.98 0.91 0.78 0.71 0.78 0.78 0.61 0.46 0.46 0.52 0.61 0.67 0.64 0.63 0.63 0.58 0.52 0.50 0.49 0.51 0.48 0.39 0.30 0.26 0.27 0.28 0.26", "r²SCAN, half a hole": "0.00 0.00 0.00 0.00 0.00 0.00 0.00 0.01 0.06 0.19 0.51 0.84 0.91 0.93 1.02 1.05 0.90 0.82 0.98 1.05 0.84 0.62 0.57 0.62 0.72 0.76 0.73 0.74 0.77 0.75 0.69 0.63 0.65 0.68 0.59 0.45 0.36 0.34 0.35 0.32 0.30", "LAK, whole hole": "0.00 0.00 0.00 0.00 0.00 0.00 0.00 0.01 0.04 0.25 0.80 1.18 1.00 0.91 0.95 0.89 0.77 0.71 0.75 0.72 0.56 0.45 0.46 0.51 0.58 0.64 0.62 0.61 0.63 0.58 0.50 0.48 0.48 0.49 0.45 0.37 0.29 0.25 0.26 0.27 0.26"}, "peaks_in_eV_(and_Mb)": {"r²SCAN, whole hole": "533.7 (1.26), 537.2 (0.81), 540.5 (0.67)", "r²SCAN, half a hole": "535.3 (1.06), 537.4 (1.05), 540.4 (0.76), 542.0 (0.77), 544.4 (0.68)", "LAK, whole hole": "533.5 (1.18), 534.9 (0.96), 537.1 (0.75), 540.6 (0.64)"}, "edge_eV": {"r²SCAN, whole hole": 532.64, "r²SCAN, half a hole": 532.62, "LAK, whole hole": 532.5}, "mean_energy_eV": {"r²SCAN, whole hole": 538.83, "r²SCAN, half a hole": 539.28, "LAK, whole hole": 538.77}}, "change_from_the_perfect_film_eV": {"edge": {"r²SCAN, whole hole": 0.5, "r²SCAN, half a hole": 0.44, "LAK, whole hole": 0.44}, "mean energy": {"r²SCAN, whole hole": 0.01, "r²SCAN, half a hole": 0.05, "LAK, whole hole": 0.01}}, "run_times": ["r²SCAN ground state, with core levels and field gradients, in VASP, 2 runs (167 to 168 atoms): 605 to 762 s each on 16 vCPUs (AMD EPYC).", "r²SCAN single point with a core hole, and its absorption at that density, in VASP, 2 runs (167 to 168 atoms): 1,767 to 1,964 s each on 16 vCPUs (AMD EPYC, Intel Xeon).", "r²SCAN single point with half a core hole, and its absorption at that density, in VASP, 2 runs (167 to 168 atoms): 2,098 to 2,260 s each on 16 vCPUs (AMD EPYC, Intel Xeon).", "LAK single point with a core hole, and its absorption at that density, in VASP, 2 runs (167 to 168 atoms): 1,780 to 2,458 s each on 16 vCPUs (AMD EPYC, Intel Xeon).", "LAK ground state, with core levels and field gradients, in VASP, 2 runs (167 to 168 atoms): 407 to 626 s each on 16 vCPUs (AMD EPYC, Intel Xeon)."]}